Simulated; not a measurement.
{"formula": "Ba3Ta2O8", "space_group": "R-3m", "property": "infrared spectrum", "method": {"name": "r²SCAN, from the harmonic vibrations at Γ and the Born charges", "program": "dft", "known_error": "In our tests of r²SCAN on 200 measured infrared and Raman lines of 41 crystals, half of the frequencies were within 1.6% and nine in ten within 7%, soft ones worst, but no intensity was compared with a measurement."}, "notes": ["By symmetry, the optical modes are 5A1g + 6Eg, seen in Raman spectra alone; 5A2u + 6Eu, seen in infrared spectra alone; and A1u + A2g, seen in neither.", "Only a few kinds of bond are examined in naming a mode's motion, so it may also stretch others.", "The lines are at their harmonic, transverse frequencies, and a negative one is imaginary. Stability away from Γ wasn't calculated. Intensities are areas, averaged over directions and for a mole of the formula as it's written. A relative one has the largest as 100, and is null where symmetry forbids the line. Brackets give the direction of the field that is absorbed. Only the main shares of the kinetic energy are given.", "The values leave out spin–orbit coupling.", "The remaining notes are on the crystal's structure and ground state.", "In a wide-gap oxide of Ti, V, Nb, Ta, Mo or W, the gap in r²SCAN is typically 0 to 15% below the measured edge of absorption, by our tests."], "caution": "Some of these results are doubtful; see the notes after them.", "structure": {"cell": {"a": 6.073, "c": 21.344}, "sites": [["Ba", "3a", 0, 0, 0], ["Ba", "6c", 0, 0, 0.199], ["Ta", "6c", 0, 0, 0.4055], ["O", "6c", 0, 0, 0.3193], ["O", "18h", 0.1662, 0.8338, 0.5656]], "relaxed_in": "r²SCAN", "starting_structure": "a calculated one, made by putting other elements into a structure from the Materials Project or the Crystallography Open Database and relaxing it with the learned potential PET-OMat"}, "values": {"infrared_active_lines": 11, "strongest_line_cm-1": null, "as_calculated_for_the_unstable_structure": {"strongest_line_cm-1": 717, "its_intensity_km_per_mol": 3721, "total_intensity_km_per_mol": 8102, "highest_polar_longitudinal_frequency_cm-1": 885, "lines": [{"frequency_cm-1": -47, "symmetry": "A2g", "relative_intensity": null, "raman_active": false, "kinetic_energy": "O 100%", "motion": "turns TaO₄ groups"}, {"frequency_cm-1": -15, "symmetry": "Eu (⊥ c)", "relative_intensity": 4, "raman_active": false, "kinetic_energy": "Ba 59%, O 39%"}, {"frequency_cm-1": 57, "symmetry": "A1u", "relative_intensity": null, "raman_active": false, "kinetic_energy": "O 100%", "motion": "turns TaO₄ groups"}, {"frequency_cm-1": 72, "symmetry": "Eu (⊥ c)", "relative_intensity": 17, "raman_active": false, "kinetic_energy": "Ba 63%, O 22%, Ta 16%"}, {"frequency_cm-1": 78, "symmetry": "Eg", "relative_intensity": null, "raman_active": true, "kinetic_energy": "Ta 56%, Ba 23%, O 21%", "motion": "shifts TaO₄ groups"}, {"frequency_cm-1": 90, "symmetry": "A1g", "relative_intensity": null, "raman_active": true, "kinetic_energy": "Ba 47%, Ta 45%"}, {"frequency_cm-1": 95, "symmetry": "Eg", "relative_intensity": null, "raman_active": true, "kinetic_energy": "Ba 74%, Ta 19%"}, {"frequency_cm-1": 117, "symmetry": "A2u (∥ c)", "relative_intensity": 3, "raman_active": false, "kinetic_energy": "Ba 75%, Ta 21%"}, {"frequency_cm-1": 138, "symmetry": "Eg", "relative_intensity": null, "raman_active": true, "kinetic_energy": "O 98%", "motion": "turns TaO₄ groups"}, {"frequency_cm-1": 143, "symmetry": "A1g", "relative_intensity": null, "raman_active": true, "kinetic_energy": "Ba 53%, Ta 39%"}, {"frequency_cm-1": 146, "symmetry": "Eu (⊥ c)", "relative_intensity": 2, "raman_active": false, "kinetic_energy": "O 61%, Ba 30%", "motion": "turns TaO₄ groups"}, {"frequency_cm-1": 151, "symmetry": "A2u (∥ c)", "relative_intensity": 4, "raman_active": false, "kinetic_energy": "Ba 77%, Ta 19%"}, {"frequency_cm-1": 253, "symmetry": "Eu (⊥ c)", "relative_intensity": 11, "raman_active": false, "kinetic_energy": "O 76%, Ta 22%", "motion": "bends TaO₄ groups"}, {"frequency_cm-1": 287, "symmetry": "Eg", "relative_intensity": null, "raman_active": true, "kinetic_energy": "O 98%", "motion": "bends TaO₄ groups"}, {"frequency_cm-1": 291, "symmetry": "A2u (∥ c)", "relative_intensity": 19, "raman_active": false, "kinetic_energy": "O 89%", "motion": "bends TaO₄ groups"}, {"frequency_cm-1": 306, "symmetry": "Eg", "relative_intensity": null, "raman_active": true, "kinetic_energy": "O 88%", "motion": "bends TaO₄ groups"}, {"frequency_cm-1": 324, "symmetry": "Eu (⊥ c)", "relative_intensity": 0, "raman_active": false, "kinetic_energy": "O 100%", "motion": "bends TaO₄ groups"}, {"frequency_cm-1": 381, "symmetry": "A1g", "relative_intensity": null, "raman_active": true, "kinetic_energy": "O 96%", "motion": "bends TaO₄ groups"}, {"frequency_cm-1": 714, "symmetry": "Eg", "relative_intensity": null, "raman_active": true, "kinetic_energy": "O 88%", "motion": "stretches Ta–O antisymmetrically"}, {"frequency_cm-1": 717, "symmetry": "Eu (⊥ c)", "relative_intensity": 100, "raman_active": false, "kinetic_energy": "O 88%", "motion": "stretches Ta–O antisymmetrically"}, {"frequency_cm-1": 749, "symmetry": "A1g", "relative_intensity": null, "raman_active": true, "kinetic_energy": "O 88%", "motion": "stretches Ta–O antisymmetrically"}, {"frequency_cm-1": 749, "symmetry": "A2u (∥ c)", "relative_intensity": 57, "raman_active": false, "kinetic_energy": "O 90%", "motion": "stretches Ta–O antisymmetrically"}, {"frequency_cm-1": 875, "symmetry": "A1g", "relative_intensity": null, "raman_active": true, "kinetic_energy": "O 100%", "motion": "stretches Ta–O symmetrically"}, {"frequency_cm-1": 879, "symmetry": "A2u (∥ c)", "relative_intensity": 2, "raman_active": false, "kinetic_energy": "O 100%", "motion": "stretches Ta–O symmetrically"}]}}, "ground_state": {"method": "r²SCAN", "program": "dft", "energy_above_hull_meV_per_atom": 51, "magnetic_order": "none"}, "notes_on_the_results": {"notes": ["No line or strength counts as a value, since the structure is unstable.", "The Born charges, as means over directions and each element's atoms, are 2.88 for Ba, 3.67 for Ta and −2.00 for O. A line's dipole needn't follow from the mean Born charges, since their principal values run from −3.54 to −1.14 for O.", "An imaginary frequency means that in r²SCAN the crystal would distort along that vibration. Moving the atoms along the vibration at 47i cm⁻¹ would lower the space group to R-3."]}, "run_times": {"this_property": ["r²SCAN DFPT Γ-point phonons, permittivity and Born charges with their ground state (13 atoms, 50 k-points, further k-points of its own for the field's response): 28 s on 16 vCPUs (AMD EPYC)."]}}